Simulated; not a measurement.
{"formula": "Nb3In0.5Bi0.5", "space_group": "Pm-3n", "property": "random alloy", "of": {"alloy": "Nb3In1-xBix", "x": 0.5}, "method": {"name": "r²SCAN on a special quasirandom cell of 64 atoms, at 0 K and without the entropy of mixing", "program": "The DFT code, and icet 4.0 for the arrangement", "known_error": "We have no test on such alloys, and in our tests on eight alloys of two metals, the mixing energy missed the measured or fitted one by 17 meV per atom on average, and by 48 in Cu–Au."}, "notes": ["Neither end member was found to have moments, and the cell was calculated without spin.", "The distances are means over each shared site's 12 nearest atoms."], "values": {"mixing_energy_meV_per_atom": 7.9, "interaction_parameter_eV_per_shared_site": 0.126, "formation_energy_eV_per_atom": -0.041, "density_g_per_cm3": 9.63, "volume_Å3_per_atom": 19.0, "volume_above_vegards_law_percent": 0.4, "mean_nearest_neighbour_distances_Å": {"Nb–In": 2.97, "Nb–Bi": 3.0}}, "structure": {"cell": {"a": 5.337}, "sites": [["Nb", "6c", 0.25, 0, 0.5], [{"In": 0.5, "Bi": 0.5}, "2a", 0, 0, 0]], "relaxed_in": "r²SCAN", "starting_structure": "one between the relaxed Nb3In and Nb3Bi, both begun in the structure of Nb3In, which is a measured one from the Crystallography Open Database"}, "ground_state": {"method": "r²SCAN", "program": "dft", "energy_above_hull_meV_per_atom": 25}, "notes_on_the_results": {"notes": ["Among measured and predicted phases the hull is of Nb3Bi (Pm-3n) and Nb3In (P4/mmm), and lies 17 meV per atom below the end members in this structure, from which the mixing energy is taken.", "The mixing energy takes the end members on the cell's own k-points, and would be 7.8 meV per atom with them on their usual meshes. In our tests on small cells of metals, the k-points left errors of up to 4 meV per atom in the mixing energy.", "The structure is the supercell's average, in Nb3In's symmetry, and the atoms lie up to 0.10 Å from its sites. A learned potential took the relaxation's first steps, and DFT finished it.", "The formation energy is relative to bcc Nb, rhombohedral Bi and tetragonal In."]}, "run_times": {"this_property": ["r²SCAN single point, 10 runs: from 5 s (8 atoms, 256 k-points, light settings) to 32 s (16 atoms, 128 k-points, spin-polarised, light settings) on 4 vCPUs (AMD EPYC), summing to 2.4 min.", "r²SCAN single point (16 atoms, 128 k-points, spin-polarised, light settings): 10 s on 16 vCPUs (AMD EPYC).", "r²SCAN relaxation, 2 runs (8 atoms, 256 k-points, spin-polarised): 17 s (5 steps) and 20 s (4 steps) on 4 vCPUs (AMD EPYC).", "r²SCAN single point with band energies, 2 runs (8 atoms, 500 k-points, bands at 68 k-points): 14 to 16 s each on 4 vCPUs (AMD EPYC).", "The learned potential PET-MAD, first guess at the structure, which DFT may not use (8 atoms): 11 s on 4 vCPUs (AMD EPYC).", "r²SCAN single point, 5 runs (8 atoms): from 6 s (256 k-points, light settings) to 9 s (9×9×9 k-mesh) on 4 vCPUs (AMD EPYC), summing to 39 s.", "r²SCAN single point, 3 runs: from 21 s (8 atoms, 768 k-points) to 4.9 min (64 atoms, 96 k-points) on 16 vCPUs (AMD EPYC), summing to 5.7 min.", "r²SCAN relaxation (8 atoms, 256 k-points, 4 steps): 10 s on 4 vCPUs (AMD EPYC).", "r²SCAN relaxation (64 atoms, 36 k-points, 7 steps): 5.2 min on 16 vCPUs (AMD EPYC).", "r²SCAN single point with band energies, 2 runs (8 atoms, 500 k-points, bands at 68 k-points): 9 to 12 s each on 4 vCPUs (AMD EPYC).", "The learned potential PET-MAD, relaxations of the shaken end members, with the choice of their supercell (64 atoms): 41 s on 4 vCPUs (AMD EPYC).", "icet and the learned potential PET-MAD, search for a special quasirandom structure, and its relaxation to start DFT from (64 atoms): 37 s on 4 vCPUs (AMD EPYC).", "Together these used 3.4 vCPU-hours.", "Its runs, timed or not, include those on its pure end members."]}}